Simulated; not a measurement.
{"formula": "FeV3O8", "space_group": "Cm", "property": "relaxed structure and formation energy", "method": {"name": "r²SCAN+U (U = 2.5 eV on Fe and 1 eV on V)", "program": "dft", "known_error": "On oxides and halides with a U in our tests, it missed measured formation enthalpies by 0.03 eV per atom and volumes by 1% on average. Its competing phases and elements may have used any of our builds. Put on one zero, their energies agreed within 0.13 meV per atom in nine of ten, but about one magnetic run in fifty ended in another state."}, "notes": ["A learned potential took the relaxation's first steps, and DFT finished it. No distortion of lower symmetry was looked for, except any that an order of spins or orbitals brings, so the crystal may be unstable against one.", "The hull is built from a list of measured and predicted phases of these elements, in the same method. Most of those were relaxed by a learned potential and then loosely by DFT, which in a few left the potential's cell as it was.", "The energies of the metals with a U, and of O₂, F₂ and Cl₂, each have a shift that is fitted to measured formation enthalpies.", "A label such as V1 counts that element's sites, in the structure's order.", "The formation energy is relative to Fe's fitted energy, V's fitted energy and O₂'s fitted energy.", "The relaxed crystal is itself among the listed phases, one from the Materials Project.", "Its gap is called direct or indirect in the zone of the magnetic cell, which is twice as large as the crystal's primitive cell and folds its bands.", "In our tests on oxides, the gap in r²SCAN with a U missed measured ones by 0.5 eV on average, and was about as often too wide as too narrow.", "r²SCAN+U can choose the wrong magnetic order, or give one to a crystal that really has none."], "caution": "Some of these results are doubtful; see the notes after them.", "structure": {"cell": {"a": 11.943, "b": 3.742, "c": 6.453, "beta": 106.49}, "sites": [["Fe", "2a", 0, 0, 0], ["V", "2a", 0.1088, 0, 0.5807], ["V", "2a", 0.303, 0, 0.0138], ["V", "2a", 0.4109, 0, 0.5895], ["O", "2a", 0.0773, 0, 0.3173], ["O", "2a", 0.1552, 0, 0.9489], ["O", "2a", 0.2607, 0, 0.6668], ["O", "2a", 0.3491, 0, 0.3227], ["O", "2a", 0.4611, 0, 0.9414], ["O", "2a", 0.5773, 0, 0.6117], ["O", "2a", 0.8397, 0, 0.0186], ["O", "2a", 0.9522, 0, 0.6481]], "relaxed_in": "r²SCAN+U (U = 2.5 eV on Fe and 1 eV on V)", "before_relaxation": {"source": "a calculated one from the Alexandria database", "space_group": "Cm", "cell": {"a": 12.186, "b": 3.818, "c": 6.508, "beta": 106.56}, "sites": [["Fe", "2a", 0, 0, 0], ["V", "2a", 0.1071, 0, 0.5843], ["V", "2a", 0.3023, 0, 0.0113], ["V", "2a", 0.4102, 0, 0.5925], ["O", "2a", 0.075, 0, 0.3155], ["O", "2a", 0.1517, 0, 0.9424], ["O", "2a", 0.2589, 0, 0.6672], ["O", "2a", 0.3465, 0, 0.3205], ["O", "2a", 0.459, 0, 0.9376], ["O", "2a", 0.575, 0, 0.6084], ["O", "2a", 0.8409, 0, 0.0173], ["O", "2a", 0.9517, 0, 0.6484]]}}, "values": {"formation_energy_eV_per_atom": -2.244, "energy_above_hull_meV_per_atom": 25, "band_gap_eV": 0.86, "gap_is_direct": false, "least_direct_gap_eV": 0.89, "density_g_per_cm3": 4.04, "volume_Å3_per_atom": 11.52, "magnetic_order": "antiferromagnetic", "kind_of_order_is_decided_in_this_method": true, "net_moment_μB_per_formula_unit": 0.0, "dimensions_of_bonding": 3, "is_polar": true, "nearest_neighbours_Å": {"V–O": 1.63, "Fe–O": 1.94}, "neighbours": {"Fe": "6 O at 1.94 to 2.18 Å [FeO₆ octahedron, uneven bonds, angles 79 to 102°]", "V1": "6 O at 1.63 to 2.28 Å [VO₆ octahedron, uneven bonds, angles 75 to 106°]", "V2 and V3": "6 O (1 at 1.67 to 1.69 and 5 at 1.91 to 2.18 Å) [VO₆ octahedron, uneven bonds, angles 74 to 103°]", "O1": "1 V at 1.63 Å and 1 Fe at 1.99 Å (V–O–Fe 166°)", "O2": "2 V at 1.69 and 2.28 Å and 1 Fe at 1.97 Å", "O3": "3 V (1 at 1.74, 1 at 1.99 and 1 at 2.15 Å)", "O4": "2 V at 1.67 and 1.91 Å (171° apart)", "O5": "2 Fe at 1.94 Å and 2 V at 2.07 and 2.18 Å", "O6": "3 V (2 at 1.93 and 1 at 1.95 Å)", "O7": "2 V at 1.92 Å and 1 Fe at 1.95 Å", "O8": "3 V (2 at 1.94 and 1 at 2.04 Å) and 1 Fe at 2.18 Å"}, "shortest_distances_of_other_pairs_Å": {"V–V": 3.03, "Fe–V": 3.03, "Fe–Fe": 3.74}, "lowest_mixture_of_other_formulas": [{"formula": "VO2", "space_group": "P2_1/c", "share_of_atoms": 0.5, "formation_energy_eV_per_atom": -2.465, "structure_is_from": "our own calculations"}, {"formula": "Fe2V4O13", "space_group": "P2_1/c", "share_of_atoms": 0.396, "formation_energy_eV_per_atom": -2.169, "structure_is_from": "the Materials Project"}, {"formula": "Fe2O3", "space_group": "R-3c", "share_of_atoms": 0.104, "formation_energy_eV_per_atom": -1.703, "structure_is_from": "the Materials Project"}], "energy_above_that_mixture_meV_per_atom": 25}, "notes_on_the_results": {"notes": ["Through its 6 O, Fe shares edges with 5 V, and corners with 2 Fe (Fe–O–Fe 150°) and 2 V. Through its 6 O, V1 shares edges with 1 Fe and 3 V, and corners with 1 Fe and 3 V (V–O–V 148 to 152°). Through its 6 O, V2 shares edges with 2 Fe and 2 V, and corners with 1 Fe and 3 V (V–O–V 154 to 171°). Through its 6 O, V3 shares edges with 2 Fe and 3 V, and corners with 4 V (V–O–V 148 to 171°).", "Another structure of this formula, one from Alexandria in space group P-1, lies 6 meV per atom below the crystal. That structure has a formation energy of −2.250 eV per atom and 11.5 Å³ per atom, and is listed with 24 atoms in its primitive cell. On its own mesh of k-points, that structure's gap is 1.0 eV in r²SCAN+U (a full calculation may find another magnetic order, and a gap that differs by about 1 eV).", "In its magnetic order, a distortion shifts atoms by up to 0.01 Å, which is averaged out in the structure that is given. Before that averaging, V2 has 6 O (1 at 1.69 and 5 at 1.90 to 2.15 Å).", "Occupations of the d shells' natural orbitals, out of 1 for each spin, with U = 2.5 eV on Fe and 1 eV on V: Fe, majority 0.99 × 4, 0.98 and minority 0.29, 0.20, 0.13, 0.12, 0.08; V1, majority 0.38, 0.37, 0.34, 0.32, 0.29 and minority 0.35, 0.33, 0.30, 0.28, 0.22; V2, majority 0.92, 0.36, 0.27, 0.26, 0.25 and minority 0.31, 0.26, 0.21, 0.19, 0.14; V3, majority 0.92, 0.34 × 2, 0.28, 0.25 and minority 0.30, 0.26, 0.21, 0.20, 0.10.", "The electrons with a U may settle in several states, and this is the lowest that a search found in this cell."]}, "run_times": {"relaxation_and_ground_state": ["The learned potential PET-OMat, first guess at the structure, which DFT may not use (12 atoms): 9 s on 4 vCPUs (AMD EPYC).", "r²SCAN+U single point, 6 runs (12 atoms): from 12 s (128 k-points, light settings) to 27 s (128 k-points, spin-polarised, light settings) on 4 vCPUs (AMD EPYC), summing to 2.1 min.", "r²SCAN+U single point, 20 runs (spin-polarised): from 9 s (24 atoms, 3×3×3 k-mesh, light settings) to 62 s (48 atoms, 60 k-points, light settings) on 16 vCPUs (AMD EPYC), summing to 8.9 min.", "r²SCAN+U search for the lowest filling of the orbitals, 2 runs (spin-polarised, light settings): 20 s (24 atoms, 8 k-points) and 57 s (12 atoms, 16 k-points) on 4 vCPUs (AMD EPYC).", "r²SCAN+U relaxation, 3 runs (spin-polarised): from 26 s (12 atoms, 135 k-points, 9 steps) to 2.1 min (24 atoms, 80 k-points, 8 steps) on 16 vCPUs, summing to 3.3 min.", "r²SCAN+U single point (24 atoms, 64 k-points, spin-polarised, light settings): 19 s on 16 vCPUs (AMD EPYC).", "r²SCAN+U single point (24 atoms, 64 k-points, spin-polarised, light settings): 18 s on 16 vCPUs (AMD EPYC).", "r²SCAN+U single point with band energies, 3 runs (24 atoms, 150 k-points, spin-polarised): from 42 s (bands at 15 k-points) to 2.0 min (bands at 279 k-points) on 16 vCPUs (AMD EPYC), summing to 3.6 min.", "Together these used 4.6 vCPU-hours."]}}